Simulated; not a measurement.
{"formula": "KCuHfF7", "space_group": "Cmcm", "property": "band gap and magnetic moments under pressure", "method": {"name": "r²SCAN, from cells of slightly less and more volume with the shape and atoms relaxed, at 0 K", "program": "dft", "known_error": "In our tests of r²SCAN on nine mostly stiff crystals without moments, the gap's dE/d ln V was on average 1.0 eV from the measured one and its dE/dP 7 meV per GPa, though a soft crystal's error per GPa can be many times that, and those tests say nothing of a magnet's slopes."}, "notes": ["The slopes leave out spin–orbit coupling, which can change them.", "The remaining notes are on the crystal's structure and ground state.", "r²SCAN can choose the wrong magnetic order, or give one to a crystal that really has none."], "caution": "The crystal's structure or ground state is in some doubt; see the notes after the results.", "values": {"gap_slope_with_pressure_meV_per_GPa": -35.2, "gap_slope_with_log_volume_eV": 2.01, "least_direct_gap_slope_with_log_volume_eV": 2.0, "log_moment_slope_with_log_volume": 0.18, "hydrostatic_bulk_modulus_GPa": 57.0}, "structure": {"cell": {"a": 8.318, "b": 12.7, "c": 10.026}, "sites": [["K", "8g", 0.2381, 0.0993, 0.25], ["Cu", "8f", 0, 0.135, 0.5707], ["Hf", "8f", 0, 0.3661, 0.0688], ["F", "4a", 0, 0, 0], ["F", "4c", 0, 0.9201, 0.25], ["F", "8f", 0, 0.2057, 0.1107], ["F", "8f", 0, 0.2785, 0.6149], ["F", "8f", 0, 0.4748, 0.6134], ["F", "8g", 0.1396, 0.3643, 0.25], ["F", "16h", 0.2307, 0.3734, 0.0131]], "relaxed_in": "r²SCAN", "starting_structure": "a measured one from the Crystallography Open Database"}, "ground_state": {"method": "r²SCAN", "program": "dft", "energy_above_hull_meV_per_atom": 3, "band_gap_eV": 1.58, "band_gap_with_spin_orbit_eV": 1.57, "magnetic_order": "antiferromagnetic"}, "notes_on_the_results": {"notes": ["With 2% less and more volume (steps of 0.02 in ln V), and the shape and atoms relaxed, in the same magnetic order, the pressure changes by +1.23 and −1.05 GPa, which is a bulk modulus of 57.0 GPa. Each 1% of volume changes a by 0.57%, b by 0.18% and c by 0.25%.", "The r²SCAN gap changes by −39 meV when squeezed and by +42 meV when stretched, so dE/d ln V is 2.01 eV and dE/dP is −35.2 meV per GPa.", "The least direct gap changes by −38 meV when squeezed and by +42 meV when stretched, so its dE/d ln V is 2.00 eV and its dE/dP is −35.1 meV per GPa.", "The integral of the spin density's size, which is 0.10 μB per atom, changes by −0.38% when squeezed and by +0.34% when stretched, so d ln m/d ln V is 0.18.", "The remaining notes are on the crystal's structure and ground state.", "Without a U, the gap in r²SCAN of a compound with moments on an open d shell can be several times too narrow."]}, "run_times": {"this_property": ["r²SCAN relaxation in a fixed cell, 6 runs (40 atoms, 96 k-points, spin-polarised): from 2.3 min (3 steps) to 4.0 min (5 steps) on 16 vCPUs (Intel Xeon), summing to 21 min.", "r²SCAN single point with band energies, 3 runs (40 atoms, 96 k-points, spin-polarised): from 97 s (bands at 30 k-points) to 2.4 min (bands at 48 k-points) on 16 vCPUs (Intel Xeon), summing to 5.8 min.", "Together these used 7.0 vCPU-hours."]}}